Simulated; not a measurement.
{"formula": "BaAu2(SO4)4", "space_group": "C2/m", "property": "Seebeck coefficient against doping and temperature", "of": {"carriers": "holes"}, "method": {"name": "Boltzmann equation at a constant relaxation time, on HSE06's bands with spin–orbit coupling, as our own script fitted them to its levels and r²SCAN's", "program": "The DFT code and BoltzTraP2 26.3.1", "known_error": "In our only tests with gaps over 1 eV in r²SCAN, on three oxides and TiCoSb, whose gaps reach 2.2 eV, it fell short of all 14 measured coefficients, typically by a third. Our checks add no k-points between the lines that a note describes, so a value can occasionally be off by several times what they show, above all where many bands cross near an edge, as in a supercell."}, "notes": ["Each mass is that of one parabolic band with as many holes and the same conductivity or Seebeck coefficient.", "While one sign of carrier conducts, the coefficient depends on how the relaxation time changes with energy, and not on its length. The second set of values has scattering in proportion to the density of states, which in doped crystals missed measurements by more, nearly always falling short, and sometimes had the wrong sign.", "Doping only moves the Fermi level in the static crystal's bands, which is crude at 10²¹ per cm³. Phonon drag and polarons are left out, and whether the crystal can be so doped or so heated isn't calculated.", "The remaining notes are on the crystal's structure and ground state.", "In our tests on compounds of Rh, Ir, Pd, Pt or Au with oxygen or a halogen, the gap in r²SCAN was typically 30 to 50% narrower than HSE06's, which may itself be too wide."], "caution": "Some of these results are doubtful; see the notes after them.", "values": {"net_doping_per_cm3": [1e+18, 1e+19, 1e+20, 1e+21], "seebeck_coefficient_microvolt_per_K": {"300 K": [770, 571, 372, 167], "600 K": [789, 590, 391, 186], "900 K": [800, 602, 403, 199]}, "seebeck_coefficient_with_scattering_by_density_of_states_microvolt_per_K": {"300 K": [794, 595, 397, 192], "600 K": [804, 605, 406, 199], "900 K": [807, 609, 410, 204]}, "seebeck_coefficient_by_axis_microvolt_per_K": {"best conducting": {"300 K": [772, 574, 375, 169], "600 K": [790, 591, 392, 186], "900 K": [800, 602, 403, 198]}, "second": {"300 K": [700, 502, 302, 93], "600 K": [746, 548, null, null], "900 K": [null, null, null, null]}, "third": {"300 K": [null, null, null, null], "600 K": [null, null, null, null], "900 K": [null, null, null, null]}}, "conductivity_over_relaxation_time_1e18_per_ohm_m_s": {"300 K": [0.0026, 0.026, 0.26, 2.5], "600 K": [0.0021, 0.021, 0.2, 1.9], "900 K": [0.0016, 0.016, 0.16, 1.5]}, "conductivity_over_relaxation_time_by_axis_1e18_per_ohm_m_s": {"best conducting": {"300 K": [0.0074, 0.074, 0.74, 7.2], "600 K": [0.006, 0.06, 0.6, 5.6], "900 K": [0.0047, 0.047, 0.47, 4.4]}, "second": {"300 K": [0.00025, 0.0024, 0.024, 0.17], "600 K": [0.00012, 0.0012, null, null], "900 K": [null, null, null, null]}, "third": {"300 K": [null, null, null, null], "600 K": [null, null, null, null], "900 K": [null, null, null, null]}}, "fermi_level_below_the_valence_band_top_eV": {"300 K": [-0.18, -0.12, -0.06, 0.01], "600 K": [-0.4, -0.28, -0.16, -0.03], "900 K": [-0.63, -0.45, -0.27, -0.08]}, "conductivity_mass_in_electron_masses": {"300 K": [11, 11, 11, 11], "600 K": [14, 14, 14, 15], "900 K": [17, 17, 18, 19]}, "seebeck_mass_in_electron_masses": {"300 K": [8.5, 8.5, 8.4, 7.1], "600 K": [4.9, 4.9, 4.9, 4.3], "900 K": [3.6, 3.6, 3.5, 3.2]}, "highest_power_factor_over_relaxation_time_1e10_W_per_m_K2_s": {"300 K": 7.0, "600 K": 6.7, "900 K": 5.9}, "doping_at_that_power_factor_per_cm3": {"300 K": 8e+20, "600 K": 9e+20, "900 K": 1e+21}, "seebeck_coefficient_at_that_power_factor_microvolt_per_K": {"300 K": 192, "600 K": 197, "900 K": 199}, "gap_of_these_bands_eV": 3.65}, "structure": {"cell": {"a": 9.74, "b": 9.14, "c": 9.209, "beta": 112.21}, "sites": [["Ba", "2a", 0, 0, 0], ["Au", "2c", 0, 0, 0.5], ["Au", "2d", 0, 0.5, 0.5], ["S", "8j", 0.1579, 0.2494, 0.7262], ["O", "8j", 0.0208, 0.3483, 0.6634], ["O", "8j", 0.1369, 0.1637, 0.8474], ["O", "8j", 0.1583, 0.1515, 0.5909], ["O", "8j", 0.2077, 0.1662, 0.23]], "relaxed_in": "r²SCAN", "starting_structure": "a calculated one from the Materials Project"}, "ground_state": {"method": "r²SCAN", "program": "dft", "energy_above_hull_meV_per_atom": 0, "magnetic_order": "none"}, "notes_on_the_results": {"notes": ["The holes are so heavy that they may hop rather than move in bands, which the calculation assumes.", "The bands are r²SCAN's, corrected by a fit to HSE06's own levels at 36 k-points. Near the edges the fit misses a point that is left out of it by about 5 meV, on average.", "The bands have a gap of 3.65 eV, against a gap of 2.34 eV in r²SCAN with spin–orbit coupling.", "Within 0.3 eV of their top, the valence bands have maxima at the zone-boundary point k = (0, 0, 0.5) (one valley). Here k is in the reciprocal axes of the conventional cell. Valleys with a barrier of under 15 meV between them count as one. Where two bands cross, the interpolation can make the crossing look like a valley.", "The sums count the calculated bands' states within 1.2 eV of the band edges, with BoltzTraP2's limit on the Fermi function's argument (fd._FD_XMAX) set to 60. For the second set, our script finds the mean squared velocity at each energy in bins of 0.005 meV, on up to eight randomly shifted k-meshes.", "BoltzTraP2 interpolated the bands from 174 k-points that symmetry leaves distinct, and misses further points near the edges by about 1 meV. The crystal's lattice planes lie up to 8.5 Å apart, so each k-point near a band edge was put on a line of 12 across the zone, at right angles to those planes. As a check, the sums were repeated with lines of half as many, and with a Fourier series that is smoother from one line to the next, each time with other random shifts. That changes the given tables of Seebeck coefficients and conductivities by 2% or less, with a coefficient's size taken as at least 86 μV/K and at most 500. The values along an axis are null wherever it conducts under 2% as well as the best, since the fit's errors of a few meV can exceed the bands' own dispersion along it.", "The values without an axis are for grains of all orientations side by side. In so low a symmetry the axes are the conductivity's principal ones, which are found anew at each doping and temperature. It can conduct under 5% as well along the second and along the third as it does at best, so the coefficient there is of little use.", "The highest power factor is sought among the dopings of 10¹⁷ to 10²¹ per cm³ that give the coefficient the carriers' own sign, and leave the Fermi level within 0.5 eV of the gap. At 900 K it is still rising at one of those limits."]}, "run_times": {"this_property": ["r²SCAN+SOC single point with band energies, 6 runs (23 atoms, 32 k-points): from 21 s (bands at 6 k-points) to 2.9 min (bands at 70 k-points) on 16 vCPUs, summing to 7.8 min.", "Gaussian-process model of a hybrid's correction to the bands, 3 runs: 1 to 2 s each on 4 vCPUs (AMD EPYC), summing to 5 s.", "HSE06+SOC single point with band energies, 3 runs (23 atoms, 12 k-points, light settings): from 99 s (bands at 9 k-points) to 2.3 min (bands at 12 k-points) on 32 vCPUs (AMD EPYC), summing to 5.7 min.", "BoltzTraP2, band interpolation and Boltzmann transport, 3 runs (23 atoms, 14 bands): from 16 s (90 irreducible k-points) to 20 s (174 irreducible k-points) on 4 vCPUs (AMD EPYC), summing to 54 s.", "BoltzTraP2, band interpolation and search for valleys (23 atoms, 14 bands, 40 irreducible k-points): 3 s on 4 vCPUs (AMD EPYC).", "Together these used 5.2 vCPU-hours."]}}